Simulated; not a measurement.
{"formula": "Lu5Re2O12", "space_group": "C2/m", "property": "band gap", "method": {"name": "HSE06, without phonons or spin–orbit coupling", "program": "dft", "known_error": "We have no test on such magnets, and in our tests on 44 magnetic insulators of 3d metals HSE06 missed the measured gap by 0.7 eV on average."}, "notes": ["Whether the gap is direct is judged in the zone of the magnetic cell, which is twice as large as the crystal's primitive cell and folds its bands.", "HSE06 with spin–orbit coupling isn't set up here for magnets.", "Spin–orbit coupling, which is left out, may change this gap.", "An atomic sphere holds only a third to three quarters of a 4d or 5d ion's spin.", "The remaining notes are on the crystal's structure and ground state.", "The ground state's band edges weren't searched for again with spin–orbit coupling, so its gap with that may be too wide. The ground state's two gaps alone don't show whether spin–orbit coupling has inverted the bands.", "r²SCAN can choose the wrong magnetic order, or give one to a crystal that really has none."], "caution": "Some of these results are doubtful; see the notes after them.", "structure": {"cell": {"a": 12.159, "b": 5.562, "c": 7.366, "beta": 107.9}, "sites": [["Lu", "2a", 0, 0, 0], ["Lu", "4i", 0.3022, 0, 0.1402], ["Lu", "4i", 0.3143, 0, 0.6777], ["Re", "4h", 0, 0.2136, 0.5], ["O", "4i", 0.0028, 0, 0.2919], ["O", "4i", 0.4994, 0, 0.3193], ["O", "8j", 0.1531, 0.2524, 0.0719], ["O", "8j", 0.1669, 0.2543, 0.5873]], "relaxed_in": "r²SCAN", "starting_structure": "a calculated one from the Materials Project"}, "values": {"band_gap_eV": 0.59, "gap_type": "indirect", "least_direct_gap_eV": 0.62, "band_gap_with_spin_orbit_eV": null, "sizes_of_the_largest_moments_within_atomic_spheres_μB": {"Re": 0.24}}, "ground_state": {"method": "r²SCAN", "program": "dft", "energy_above_hull_meV_per_atom": 0, "band_gap_eV": 0.12, "band_gap_with_spin_orbit_eV": 0.07, "magnetic_order": "antiferromagnetic"}, "notes_on_the_results": {"notes": ["HSE06 can hold up moments and open a false gap in a compound of a 4d or 5d metal that is really a metal, as many ruthenates and molybdates are."]}, "run_times": {"this_property": ["HSE06 single point with band energies, 2 runs (38 atoms, 18 k-points, spin-polarised): 74 s (bands at 6 k-points) and 77 s (bands at 5 k-points) on 32 vCPUs (AMD EPYC).", "PBEsol+U single point, 4 runs (38 atoms, 9 k-points, spin-polarised): 16 to 36 s each on 4 vCPUs, summing to 96 s.", "PBEsol+U search for the lowest filling of the orbitals (38 atoms, 9 k-points, spin-polarised, light settings): 2.9 min on 4 vCPUs (AMD EPYC 9R45).", "HSE06 single point with band energies (38 atoms, 18 k-points, bands at 6 k-points, spin-polarised): 16 min on 32 vCPUs (AMD EPYC).", "Together these used 9.9 vCPU-hours."]}}